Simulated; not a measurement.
{"formula": "ZnAs", "space_group": "Pbca", "property": "relaxed structure and ground state", "method": {"name": "MS2", "program": "VASP 6.6.1", "in_general": "The crystal is relaxed with density functional theory in VASP, a plane-wave PAW code, using MS2, a meta-GGA functional, with spin. DFT starts from a learned potential's guess (PET-MAD or PET-OMat) where that lies near the starting structure, and from the starting structure too where the guess goes far. A few collinear magnetic orders are tried wherever a moment survives, and the relaxation keeps the starting symmetry unless such an order lowers it. All this is at 0 K, for perfectly ordered crystals, without zero-point energy, spin–orbit coupling, a Hubbard U or long-range dispersion forces. VASP gives the energies, forces and stresses, and our own optimiser moves the atoms and the cell, with the stress corrected for the finite cutoff. In our tests, runs on one structure settled in states up to 0.17 eV per atom apart, and volumes were up to 8% too small."}, "structure": {"cell": {"a": 5.617, "b": 7.175, "c": 7.491}, "sites": [["Zn", "8c", 0.039, 0.1147, 0.133], ["As", "8c", 0.1361, 0.5748, 0.8981]], "relaxed_in": "MS2", "starting_structure": "a measured one from the Crystallography Open Database", "before_relaxation": {"space_group": "Pbca", "cell": {"a": 5.673, "b": 7.275, "c": 7.557}, "sites": [["Zn", "8c", 0.0414, 0.1202, 0.1355], ["As", "8c", 0.1382, 0.5727, 0.8992]]}}, "values": {"volume_Å3_per_atom": 18.87, "density_g_per_cm3": 6.17, "formation_energy_eV_per_atom": -0.112, "band_gap_eV": 0.44, "least_direct_gap_eV": 0.9, "magnetic_order": "none"}, "measured": ["Measured at 300 K: a = 5.673 Å, b = 7.275 Å and c = 7.557 Å (Fischer et al., Inorganic Chemistry, 2014; COD 4340532). The relaxed volume is 3.2% smaller. In the measured cell, the relaxed fractional coordinates put every atom within 0.05 Å of its measured place. One Zn atom's nearest Zn in the measured crystal lies at 2.73 Å, and in the relaxed one those two lie 2.62 Å apart. Either the calculation or the measurement may be at fault, since published coordinates are often much less sure than the cell."], "notes_on_the_results": {"notes": ["Relaxed ZnAs: space group Pbca, 16 atoms in the primitive cell, 18.87 Å³ per atom, 6.17 g/cm³", "Neighbours: Zn has 4 As at 2.45 to 2.65 Å and 1 Zn at 2.62 Å [ZnAs₄, with angles of 89 to 132°]. As has 1 As at 2.41 Å and 4 Zn at 2.45 to 2.65 Å.", "Formation energy: −0.112 eV per atom, from hcp Zn (space group P6_3/mmc) and grey As (space group R-3m).", "Magnetism: no moments survive from a start with parallel spins.", "Band gap (MS2): 0.44 eV, indirect, from a point near k = (0.44, 0, 0) to a point near k = (0.27, 0.25, 0.12). The least direct gap is 0.90 eV, at a point near k = (0.33, 0.18, 0.07). Here k is in the reciprocal axes of the conventional cell."]}, "run_times": {"this_calculation": ["VASP, MS2 single point (16 atoms, 16 k-points, spin-polarised, light settings): 8.6 min on 4 vCPUs (Intel Xeon).", "VASP, MS2 single point, 2 runs (16 atoms): 3.8 min (72 k-points) and 4.7 min (96 k-points) on 16 vCPUs (Intel Xeon).", "The learned potential PET-OMat, finite-difference Hessian to precondition DFT's relaxation (16 atoms): 13 s on 4 vCPUs (AMD EPYC).", "VASP, MS2 relaxation (16 atoms, 36 k-points, 7 steps): 17 min on 16 vCPUs (AMD EPYC).", "VASP, MS2 single point with band energies (16 atoms, 72 k-points, bands at 126 k-points): 16 min on 16 vCPUs (Intel Xeon).", "Together these used 11 vCPU-hours."]}}